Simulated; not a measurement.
{"formula": "C3H10ClNO3", "space_group": "P2_12_12_1", "property": "band gap", "method": {"name": "HSE06, without phonons or spin–orbit coupling, but for the values that name the coupling", "program": "dft", "known_error": "In our tests on crystals of molecules or rare-gas atoms, HSE06's gap was 2 to 4.6 eV narrower than our G₀W₀'s and 3.8 narrower than one measured band gap, though 0.3 above one edge of absorption."}, "notes": ["Coordinates of k are in the reciprocal axes of the conventional cell."], "structure": {"cell": {"a": 6.146, "b": 9.753, "c": 11.624}, "sites": [["C", "4a", 0.1263, 0.0215, 0.0157], ["C", "4a", 0.183, 0.0035, 0.4355], ["C", "4a", 0.1954, 0.1012, 0.1221], ["H", "4a", 0.0248, 0.4073, 0.1551], ["H", "4a", 0.0235, 0.3339, 0.5237], ["H", "4a", 0.0017, 0.0776, 0.9678], ["H", "4a", 0.028, 0.2139, 0.6952], ["H", "4a", 0.091, 0.3985, 0.3938], ["H", "4a", 0.0561, 0.1198, 0.178], ["H", "4a", 0.1518, 0.8253, 0.0874], ["H", "4a", 0.1684, 0.3494, 0.6987], ["H", "4a", 0.181, 0.9552, 0.6704], ["H", "4a", 0.2366, 0.8003, 0.5969], ["O", "4a", 0.1061, 0.8873, 0.393], ["O", "4a", 0.11, 0.1165, 0.4154], ["O", "4a", 0.1353, 0.2681, 0.6528], ["N", "4a", 0.0347, 0.8863, 0.048], ["Cl", "4a", 0.1987, 0.5616, 0.7486]], "relaxed_in": "r²SCAN+rVV10", "starting_structure": "a measured one from the Crystallography Open Database"}, "values": {"band_gap_eV": 6.82, "gap_type": "indirect", "valence_top_at": "zone-boundary point k = (0.5, 0, 0)", "conduction_bottom_at": "Γ", "least_direct_gap_eV": 6.86, "least_direct_gap_at": "Γ", "band_gap_with_spin_orbit_eV": 6.82}, "ground_state": {"method": "r²SCAN+rVV10", "program": "dft", "energy_above_hull_meV_per_atom": 99, "band_gap_eV": 5.62, "magnetic_order": "none"}, "notes_on_the_results": {"notes": ["Spin–orbit coupling doesn't change the gap in r²SCAN on this structure, and so is taken not to change HSE06's."]}, "run_times": {"this_property": ["HSE06 single point with band energies (72 atoms, 12 k-points, bands at 6 k-points): 40 s on 32 vCPUs (Intel Xeon).", "r²SCAN single point, 2 runs (72 atoms): 14 s (60 k-points) and 25 s (16 k-points) on 16 vCPUs.", "r²SCAN single point with band energies, 3 runs (72 atoms, 16 k-points): from 9 s (bands at 7 k-points) to 37 s (bands at 15 k-points) on 16 vCPUs, summing to 83 s.", "r²SCAN+SOC single point with band energies (72 atoms, 16 k-points, with a search for the band edges over many further k-points): 1.8 min on 16 vCPUs (AMD EPYC).", "Together these used 83 vCPU-minutes.", "Of these, the runs added for a study of the band edges with spin–orbit coupling (methods run: r²SCAN, r²SCAN+SOC) used 62 vCPU-minutes.", "A calculation may also rest on runs that weren't added for it."]}}